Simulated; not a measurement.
{"formula": "K2CeSbSe4", "space_group": "P2/m", "property": "Bader charges", "method": {"name": "r²SCAN+rVV10, with Bader's analysis of the density", "program": "our DFT code", "known_error": "In our tests on over 100 crystals, our DFT code's and VASP's mean charges of an element differed by 0.01 e in the median, and by about 0.3 e at most, in perchlorates, where our DFT code's match a calculation with all the electrons."}, "notes": ["Sites are numbered by element in the order of the structure's list, and are given only where an element's atoms differ by 0.05 e or more.", "A Bader charge is not an oxidation state: in a salt it's usually smaller, and in an alloy it also counts how the atoms share the space.", "Our own script averages the atoms' charges, and gives any maximum of the density on a bond between two like atoms of a non-metal or metalloid to those atoms.", "The values leave out spin–orbit coupling.", "The remaining notes are on the crystal's structure and ground state.", "r²SCAN leaves the 4f electron of trivalent Ce at the Fermi level, which can make an insulator a metal. A partly filled 4f shell has several states in r²SCAN, and a calculation can end in one that is up to 0.1 eV per atom above the lowest.", "Beside the open 4f shell of trivalent Ce, Eu or Yb, the gap in r²SCAN+rVV10 usually opens at the 4f levels, and was 4 to 8 times too narrow in our tests on five oxides.", "With spin–orbit coupling a gap in r²SCAN+rVV10 is usually too narrow, so it needn't be nearer the real one than the gap without.", "r²SCAN+rVV10 can choose the wrong magnetic order, or give one to a crystal that really has none."], "caution": "The crystal's structure or ground state is in some doubt; see the notes after the results.", "values": {"mean_charges_e": {"K": 0.8, "Ce": 1.8, "Sb": 1.08, "Se": -1.12}, "charges_of_unlike_sites_e": {"Se1": -1.18, "Se2": -1.06}, "mean_basin_volumes_Å3": {"K": 21.6, "Ce": 21.4, "Sb": 22.9, "Se": 38.1}}, "structure": {"cell": {"a": 7.435, "b": 4.278, "c": 7.938, "beta": 108.02}, "sites": [["K", "1a", 0, 0, 0], ["K", "1e", 0.5, 0.5, 0], ["Ce", "1f", 0, 0.5, 0.5], ["Sb", "1g", 0.5, 0, 0.5], ["Se", "2m", 0.2448, 0, 0.7129], ["Se", "2n", 0.2694, 0.5, 0.2895]], "relaxed_in": "r²SCAN+rVV10", "starting_structure": "a calculated one from the Alexandria database"}, "ground_state": {"method": "r²SCAN+rVV10", "program": "our DFT code", "energy_above_hull_meV_per_atom": 17, "magnetic_order": "antiferromagnetic", "kind_of_order_is_decided_in_this_method": false}, "notes_on_the_results": {"notes": ["The remaining notes are on the crystal's structure and ground state.", "The magnetic order is undecided, since the lowest states are too close to rank with confidence."]}, "run_times": {"this_property": ["Our DFT code, r²SCAN+rVV10 single point with Bader charges (16 atoms, 192 k-points, spin-polarised): 6.0 min on 16 vCPUs (Intel Xeon)."]}}